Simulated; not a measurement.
{"formula": "PtGaO2", "space_group": "R-3m", "property": "orbital make-up of the electronic states", "method": {"name": "r²SCAN, with Löwdin's projections of the states", "program": "our DFT code", "known_error": "In our tests on 61 crystals, our DFT code and VASP agreed within 0.05 eV on a centre and 1 point on a share nine times in ten, but another choice of orbitals often changes a share by 10 to 60% of itself, and typically moves a centre by 0.1 eV, or by 0.3 for an early metal's d and 0.7 for a metal's p."}, "notes": ["Our DFT code projects the states on free atoms' orbitals, made orthogonal by Löwdin's method, and our own script averages over energy, so counts and shares are approximate.", "A shell's centre is the mean energy of the middle 80% of its filled states, over all its element's atoms, and its marks are the means around their 10% and 90% points. Its count includes its share of the bonds, so a formally empty shell has one too.", "What a shell has below the lowest energy that is counted, as in the 2s bands of N, O and F, is left out, so its count can be short.", "Energies are from the Fermi level, and states are counted down to −12 eV, or −17 for Ga 4s. A shell may have gaps between its marks, so its centre is a mean and needn't be a level. Weight in a distant band can pull a mark far out, and the centre too.", "Densities of states are of both spins, and are converged to about 5%, except beside narrow peaks and in dips. Those at the Fermi level are averaged over about 0.1 eV, so beside a steep edge they take in its tail.", "The rest of the states lies in shells that aren't named, such as most elements' outer s, or in no orbital, as between the atoms. Most metals' empty p shells aren't projected on, so their neighbours' counts and shares take in part of that weight.", "These states are calculated without spin–orbit coupling, which would split Pt 5d."], "values": {"filled_shells": {"Pt 5d": {"electrons_per_atom": 8.7, "centre_eV": -2.85, "lower_mark_eV": -5.8, "upper_mark_eV": -1.0}, "Ga 4s": {"electrons_per_atom": 0.5, "centre_eV": -8.55, "lower_mark_eV": -9.4, "upper_mark_eV": -4.6}, "Ga 4p": {"electrons_per_atom": 0.7, "centre_eV": -6.64, "lower_mark_eV": -8.5, "upper_mark_eV": -3.7}, "O 2p": {"electrons_per_atom": 4.9, "centre_eV": -5.86, "lower_mark_eV": -8.8, "upper_mark_eV": -3.2}}, "states_at_the_fermi_level_per_eV_per_atom": 0.12, "mean_states_per_eV_per_atom_in_ranges_from_the_fermi_level": {"−1.5 to 0 eV": 0.41, "−0.3 to 0 eV": 0.15, "0 to 0.3 eV": 0.095, "0 to 1.5 eV": 0.17}, "shares_at_the_fermi_level_percent": {"Pt 5d": 83, "O 2p": 3, "the rest": 13}, "states_at_the_fermi_level_per_eV_per_atom_of_its_element": {"Pt 5d": 0.38, "Ga 4s": 0.001, "Ga 4p": 0.002, "O 2p": 0.008}}, "structure": {"cell": {"a": 2.912, "c": 18.305}, "sites": [["Pt", "3a", 0, 0, 0], ["Ga", "3b", 0, 0, 0.5], ["O", "6c", 0, 0, 0.1111]], "relaxed_in": "r²SCAN", "starting_structure": "a calculated one from the Alexandria database"}, "ground_state": {"method": "r²SCAN", "program": "our DFT code", "energy_above_hull_meV_per_atom": 32, "magnetic_order": "none"}, "notes_on_the_results": {"notes": ["Within 1.5 eV of the Fermi level the density of states, per eV and atom and averaged over about 0.1 eV, is highest (0.86) at −1.15 eV. Within 1.5 eV of the Fermi level it is lowest (0.034) at the upper end of that range."]}, "run_times": {"this_property": ["Our DFT code, r²SCAN single point with density of states (4 atoms, 14×14×14 k-mesh, 26×26×26 k-mesh for the density of states): 10 s on 16 vCPUs (AMD EPYC)."]}}